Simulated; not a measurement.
{"formula": "Hf3Ru3GeAs2", "space_group": "P-62m", "property": "Mössbauer parameters", "of": {"nucleus": "99Ru"}, "method": {"name": "r²SCAN", "program": "dft", "known_error": "In our tests its isomer shifts missed 11 measured ones by 0.06 mm/s on average, of a range of 1.9."}, "notes": ["The parameters are for atoms at rest. Velocities are for the γ ray of 89.4 keV. The coupling is eQVzz, for the excited level's tabulated quadrupole moment Q of +231 mb (Stone, IAEA, INDC(NDS)-0833, 2021).", "The isomer shift is against Ru metal, from the density at the nucleus by a straight line that is fitted to the measured shifts of 11 sites. Four of those are complex ions, which we calculated in salts of our own choice. We haven't compared this nucleus's calculated couplings with measured ones.", "Spin–orbit coupling is left out, which can move the gradients at and beside Hf. In our tests it moved some heavy elements' by next to nothing, and Bi's in Bi₂Se₃ by over half."], "structure": {"cell": {"a": 6.571, "c": 3.874}, "sites": [["Hf", "3f", 0.4214, 0, 0], ["Ru", "3g", 0.7544, 0, 0.5], ["Ge", "1a", 0, 0, 0], ["As", "2d", "1/3", "2/3", 0.5]], "relaxed_in": "r²SCAN", "starting_structure": "a calculated one, made by putting other elements into a structure from the Materials Project or the Crystallography Open Database and relaxing it with the learned potential PET-OMat"}, "values": {"sites": {"Ru": {"isomer_shift_mm_per_s": -0.44, "quadrupole_coupling_mm_per_s": -0.38, "Vzz_1e21_V_per_m2": -4.87, "asymmetry": 0.16, "Vzz_axis": "along c"}}}, "ground_state": {"method": "r²SCAN", "program": "dft", "energy_above_hull_meV_per_atom": 0, "magnetic_order": "none"}, "notes_on_the_results": {"notes": ["By Löwdin's projections, Ru's d orbitals hold 7.46 electrons, and dxy + dx²−y² − (dxz + dyz)/2 − dz² is −0.25, with z along the axis of Vzz. These counts move charge from anions to cations, so they compare only between sites with like neighbours, and to about 0.03 electron. A positive imbalance makes Vzz more positive, but uneven p orbitals, which aren't counted, often outweigh it."]}, "run_times": {"this_property": ["r²SCAN single point with electric field gradients (9 atoms, 3,549 k-points): 28 s on 16 vCPUs (AMD EPYC).", "r²SCAN single point with electric field gradients (9 atoms, 1,700 k-points): 92 s on 4 vCPUs (AMD EPYC).", "r²SCAN single point (9 atoms, 832 k-points): 51 s on 4 vCPUs (AMD EPYC).", "Together these used 17 vCPU-minutes."]}}